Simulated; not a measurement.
{"formula": "C12H22F3OP", "space_group": "Cc", "property": "orbital make-up of the electronic states", "method": {"name": "r²SCAN+rVV10, with Löwdin's projections of the states", "program": "our DFT code", "known_error": "In our tests on 61 crystals, our DFT code and VASP agreed within 0.05 eV on a centre and 1 point on a share nine times in ten, but another choice of orbitals often changes a share by 10 to 60% of itself, and typically moves a centre by 0.1 eV, or by 0.3 for an early metal's d and 0.7 for a metal's p."}, "notes": ["Our DFT code projects the states on free atoms' orbitals, made orthogonal by Löwdin's method, and our own script averages over energy, so counts and shares are approximate.", "A shell's centre is the mean energy of the middle 80% of its filled states, over all its element's atoms, and its marks are the means around their 10% and 90% points. Its count includes its share of the bonds, so a formally empty shell has one too.", "What a shell has below the lowest energy that is counted, as in the 2s bands of N, O and F, is left out, so its count can be short.", "Energies are from the valence-band top, and states are counted down to −12 eV. A shell may have gaps between its marks, so its centre is a mean and needn't be a level. Weight in a distant band can pull a mark far out, and the centre too.", "The shares of the highest filled and the lowest empty state are means over any states that are degenerate with them. Those within 0.3 eV can differ, since a flatter band nearby can outweigh that state.", "The rest of the states lies in shells that aren't named, such as most elements' outer s, or in no orbital, as between the atoms.", "The remaining notes are on the crystal's structure and ground state.", "In a crystal of molecules, the gap in r²SCAN+rVV10 was typically 35 to 45% narrower than by G₀W₀ in our tests."], "structure": {"cell": {"a": 8.295, "b": 19.779, "c": 8.288, "beta": 101.03}, "sites": [["C", "4a", 0, 0.0392, 0], ["C", "4a", 0.015, 0.1105, 0.0726], ["C", "4a", 0.0239, 0.106, 0.2591], ["C", "4a", 0.0919, 0.4194, 0.9117], ["C", "4a", 0.1012, 0.1765, 0.7136], ["C", "4a", 0.2027, 0.2357, 0.1142], ["C", "4a", 0.2517, 0.1514, 0.8355], ["C", "4a", 0.304, 0.0817, 0.7826], ["C", "4a", 0.3635, 0.3478, 0.4967], ["C", "4a", 0.379, 0.1076, 0.1668], ["C", "4a", 0.3935, 0.2011, 0.8329], ["C", "4a", 0.4432, 0.1235, 0.3293], ["H", "4a", 0.0025, 0.1392, 0.6921], ["H", "4a", 0.0285, 0.1558, 0.3163], ["H", "4a", 0.0539, 0.2238, 0.7546], ["H", "4a", 0.1104, 0.0092, 0.0424], ["H", "4a", 0.1026, 0.2629, 0.0361], ["H", "4a", 0.131, 0.0774, 0.3197], ["H", "4a", 0.1394, 0.1859, 0.5963], ["H", "4a", 0.1865, 0.2359, 0.2414], ["H", "4a", 0.217, 0.0418, 0.7961], ["H", "4a", 0.2568, 0.3708, 0.5352], ["H", "4a", 0.3184, 0.2606, 0.1094], ["H", "4a", 0.3129, 0.0852, 0.6531], ["H", "4a", 0.3404, 0.3482, 0.3628], ["H", "4a", 0.355, 0.2534, 0.8449], ["H", "4a", 0.4249, 0.0672, 0.8503], ["H", "4a", 0.371, 0.2952, 0.5378], ["H", "4a", 0.4324, 0.0665, 0.1091], ["H", "4a", 0.3968, 0.4864, 0.5386], ["H", "4a", 0.4134, 0.4195, 0.7807], ["H", "4a", 0.4304, 0.1954, 0.714], ["H", "4a", 0.4747, 0.4599, 0.3659], ["H", "4a", 0.4994, 0.1904, 0.9301], ["P", "4a", 0.2133, 0.1498, 0.0484], ["O", "4a", 0.3998, 0.1671, 0.422], ["F", "4a", 0.0566, 0.4548, 0.0398], ["F", "4a", 0.1457, 0.4646, 0.8124], ["F", "4a", 0.2217, 0.3796, 0.9736]], "relaxed_in": "r²SCAN+rVV10", "starting_structure": "a measured one from the Crystallography Open Database"}, "values": {"filled_shells": {"C 2p": {"electrons_per_atom": 2.9, "centre_eV": -4.92, "lower_mark_eV": -8.3, "upper_mark_eV": -2.5}, "H 1s": {"electrons_per_atom": 0.6, "centre_eV": -4.96, "lower_mark_eV": -7.9, "upper_mark_eV": -3.1}, "P 3p": {"electrons_per_atom": 2.2, "centre_eV": -5.02, "lower_mark_eV": -9.5, "upper_mark_eV": -2.4}, "O 2p": {"electrons_per_atom": 4.7, "centre_eV": -2.69, "lower_mark_eV": -6.2, "upper_mark_eV": -0.2}, "F 2p": {"electrons_per_atom": 5.1, "centre_eV": -6.41, "lower_mark_eV": -9.8, "upper_mark_eV": -4.6}}, "shares_within_0.3_eV_of_the_valence_band_top_percent": {"C 2p": 64, "O 2p": 31, "H 1s": 1, "the rest": 3}, "shares_within_0.3_eV_of_the_conduction_band_bottom_percent": {"C 2p": 57, "O 2p": 16, "P 3p": 7, "F 2p": 4, "H 1s": 2, "the rest": 13}, "shares_of_the_highest_filled_state_percent": {"C 2p": 64, "O 2p": 31, "H 1s": 1, "the rest": 3}, "shares_of_the_lowest_empty_state_percent": {"C 2p": 57, "O 2p": 15, "P 3p": 7, "F 2p": 4, "H 1s": 3, "the rest": 13}}, "ground_state": {"method": "r²SCAN+rVV10", "program": "our DFT code", "energy_above_hull_meV_per_atom": 152, "magnetic_order": "none"}, "notes_on_the_results": {"notes": ["The remaining notes are on the crystal's structure and ground state.", "Its volume ends 6% smaller than in the measured structure from which it began. The calculation leaves out thermal and zero-point expansion."]}, "run_times": {"this_property": ["Our DFT code, r²SCAN+rVV10 single point with density of states (78 atoms, 48 k-points, 448-point k-mesh for the density of states): 3.5 min on 16 vCPUs (AMD EPYC)."]}}